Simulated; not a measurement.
{"material": "amorphous Al₂Ti₂O₇ on InAs", "family": "amorphous insulators on silicon, germanium and other cubic channels", "design": {"channel": "InAs", "host": "Ti", "guest": "Al", "share": 0.5, "nitrogen": 0}, "what": "one periodic stack of amorphous Al₂Ti₂O₇ and InAs(001), with two interfaces", "formula": "Al30In48Ti30As40O117", "method": "A stack is periodic, with two abrupt interfaces on InAs(001), and has no native oxide, interlayer, hydrogen or fixed charge. Both of the channel's faces end in In. The insulator has just enough extra anions to take the electrons of the faces' cut bonds. The insulator was melted and quenched between the faces by the learned potential PET-MAD, with every mass set to 25 u, under restraints that keep the channel whole, its back bonds free of anions, the anions apart and the film unpolarised. Then r²SCAN relaxed it for up to about eight steps at one k-point, with the channel's inner planes held, and lined up the two sides by the potentials at their atoms. The insulator's edges are medians over 6 cells of the glass alone, which PET-MAD quenched and r²SCAN relaxed. They are from PBE0 with 1/ε∞ of exact exchange, in one snapshot of PET-MAD's zero-point and 300 K vibrations. The channel's edges are HSE06's at r²SCAN's lattice, with the valence edge raised as spin–orbit coupling raises r²SCAN's. The code is our DFT code, but for the channel's lattice and spin–orbit shift and the glass's ε∞, which are VASP's.", "check_against_measurements": {"summary": "This method failed its check, against internal photoemission from one group on 12 channels and photoemission from seven groups on silicon. Between channels, a change in the insulator's conduction edge over the channel's valence edge was 0.68 eV off (root mean square), where 0.5 was allowed and predicting no change gives 0.70. A change of insulator was 0.69 eV off for electrons, against 0.64, and 0.87 for holes, against 0.92. Without silica, both were about twice as far off as predicting no change. Against internal photoemission, the conduction edges of insulators other than silica lay 0.5 eV too low on silicon, on average, and 0.5 eV too high on germanium. Barriers for holes were 0.7 eV too high on average, and Al₂O₃'s and HfO₂'s on silicon 0.9 to 2.3 eV too high. Nine of the alloy channels weren't compared, SiGe among them. The channel's gap, which the barrier for electrons subtracts, is unchecked, as are the density, the permittivity and the bonds.", "properties": {}}, "caveats": ["The potential feels no long-range field, and it sets where the ions near the interface end up, and so the interface's dipole. Melting eight pairs again in r²SCAN moved their mean barriers by up to 0.7 eV, and the standard errors leave that out.", "A stack has a gap if r²SCAN gives it over 0.3 eV at its one k-point. The others are averaged in, and the mean is unsound if they are the majority.", "By our own rule, a cell is partly crystallised if its cations' strongest Bragg peak is over half a perfect crystal's. Glassy ones have 0.15 to 0.4 of it, and some lie between.", "The hybrid's gaps of these glasses can miss those of real films by about 2 eV either way. Silica's is 9.9 eV against a measured 8.9 (Afanas'ev and Stesmans, 2000)."], "against_photoemission": "This very pair wasn't compared. In the check's Al₂O₃ on InAs, the insulator's conduction edge over the channel's valence edge is 0.26 eV above one group's measured value, and the barrier for holes is 0.80 eV above what follows from that group's gap of the insulator. This design may miss by another amount.", "this_stack": {"electron_barrier_ev": 2.309, "hole_barrier_ev": 3.022, "r2scan_gap_at_one_k_point_ev": 1.26}, "mean_of_all_stacks": {"electron_barrier_ev": 2.378, "hole_barrier_ev": 2.954, "percent_with_a_gap": 100.0}, "partly_crystallised": false, "strongest_bragg_peak_of_the_cations": 0.14, "mean_atom_of_the_channel_faces": {"bonds_to_insulator_anions": 2.562, "bonds_to_insulator_cations": 0.625, "bonds_along_the_face": 0.0, "share_with_under_four_bonds": 0.0}, "largest_force_left_ev_angstrom": 0.048, "quench_ps": 13.8, "structure_from_learned_potential": {"lattice_angstrom": [[12.219, 0.0, 0.0], [0.0, 12.219, 0.0], [0.0, 0.0, 32.798]], "sites_fractional": [["In", 0.0067, 0.0097, 0.4433], ["In", 0.2037, 0.2514, 0.465], ["In", 0.9496, 0.4837, 0.4784], ["In", 0.281, 0.7737, 0.4592], ["In", 0.4858, 0.0176, 0.4823], ["In", 0.7302, 0.2475, 0.4689], ["In", 0.5179, 0.5264, 0.4649], ["In", 0.7626, 0.7752, 0.4686], ["As", 0.1047, 0.3984, 0.4225], ["As", 0.3689, 0.1368, 0.4283], ["As", 0.139, 0.87, 0.4115], ["As", 0.3866, 0.632, 0.4141], ["As", 0.6247, 0.3817, 0.421], ["As", 0.861, 0.1417, 0.4151], ["As", 0.6205, 0.8948, 0.4255], ["As", 0.8716, 0.628, 0.4227], ["In", 0.0034, 0.2585, 0.3725], ["In", 0.2619, 0.0106, 0.3723], ["In", 0.9978, 0.7435, 0.3722], ["In", 0.2507, 0.5023, 0.3736], ["In", 0.4966, 0.2501, 0.3751], ["In", 0.7461, 0.9986, 0.3731], ["In", 0.5139, 0.7643, 0.3732], ["In", 0.7533, 0.5047, 0.3727], ["As", 0.125, 0.125, 0.326], ["As", 0.375, 0.375, 0.326], ["As", 0.125, 0.625, 0.326], ["As", 0.375, 0.875, 0.326], ["As", 0.625, 0.125, 0.326], ["As", 0.875, 0.375, 0.326], ["As", 0.625, 0.625, 0.326], ["As", 0.875, 0.875, 0.326], ["In", 0.0, 0.0, 0.2794], ["In", 0.25, 0.25, 0.2794], ["In", 0.0, 0.5, 0.2794], ["In", 0.25, 0.75, 0.2794], ["In", 0.5, 0.0, 0.2794], ["In", 0.75, 0.25, 0.2794], ["In", 0.5, 0.5, 0.2794], ["In", 0.75, 0.75, 0.2794], ["As", 0.125, 0.375, 0.2328], ["As", 0.375, 0.125, 0.2328], ["As", 0.125, 0.875, 0.2328], ["As", 0.375, 0.625, 0.2328], ["As", 0.625, 0.375, 0.2328], ["As", 0.875, 0.125, 0.2328], ["As", 0.625, 0.875, 0.2328], ["As", 0.875, 0.625, 0.2328], ["In", 0.0, 0.25, 0.1863], ["In", 0.25, 0.0, 0.1863], ["In", 0.0, 0.75, 0.1863], ["In", 0.25, 0.5, 0.1863], ["In", 0.5, 0.25, 0.1863], ["In", 0.75, 0.0, 0.1863], ["In", 0.5, 0.75, 0.1863], ["In", 0.75, 0.5, 0.1863], ["As", 0.125, 0.125, 0.1397], ["As", 0.375, 0.375, 0.1397], ["As", 0.125, 0.625, 0.1397], ["As", 0.375, 0.875, 0.1397], ["As", 0.625, 0.125, 0.1397], ["As", 0.875, 0.375, 0.1397], ["As", 0.625, 0.625, 0.1397], ["As", 0.875, 0.875, 0.1397], ["In", 0.0022, 0.9978, 0.0944], ["In", 0.2431, 0.2582, 0.0939], ["In", 0.0012, 0.4997, 0.0936], ["In", 0.2583, 0.7437, 0.0951], ["In", 0.5104, 0.9926, 0.0922], ["In", 0.7559, 0.245, 0.0936], ["In", 0.4987, 0.5017, 0.0932], ["In", 0.7393, 0.7639, 0.0942], ["As", 0.131, 0.3884, 0.044], ["As", 0.3699, 0.12, 0.0531], ["As", 0.1363, 0.8745, 0.0531], ["As", 0.3839, 0.633, 0.046], ["As", 0.638, 0.3817, 0.049], ["As", 0.8805, 0.1196, 0.0472], ["As", 0.6425, 0.8896, 0.0383], ["As", 0.8744, 0.6391, 0.0559], ["In", 0.0164, 0.24, 0.0058], ["In", 0.2445, 0.0045, 0.0053], ["In", 0.0081, 0.749, 0.0097], ["In", 0.2476, 0.5291, 0.9964], ["In", 0.4896, 0.2586, 0.0171], ["In", 0.8044, 0.9883, 0.9882], ["In", 0.5034, 0.7663, 0.9964], ["In", 0.7442, 0.5354, 0.0073], ["O", 0.0711, 0.5207, 0.7941], ["O", 0.4241, 0.6314, 0.9535], ["O", 0.9967, 0.3813, 0.8459], ["O", 0.8021, 0.8207, 0.5357], ["Al", 0.7014, 0.8746, 0.5706], ["O", 0.3664, 0.4856, 0.494], ["O", 0.4685, 0.6046, 0.8765], ["O", 0.4666, 0.1581, 0.6697], ["O", 0.791, 0.1829, 0.5729], ["O", 0.6227, 0.2086, 0.7998], ["O", 0.4468, 0.523, 0.7088], ["O", 0.229, 0.9874, 0.941], ["O", 0.4343, 0.9897, 0.5455], ["Al", 0.1154, 0.8205, 0.6326], ["O", 0.6855, 0.8458, 0.8599], ["Ti", 0.2941, 0.9939, 0.5787], ["Ti", 0.6676, 0.4201, 0.8833], ["O", 0.136, 0.3893, 0.7139], ["Al", 0.5453, 0.8752, 0.8819], ["Ti", 0.4545, 0.3475, 0.9376], ["Al", 0.8482, 0.8202, 0.6562], ["O", 0.012, 0.7512, 0.9206], ["O", 0.4445, 0.3613, 0.774], ["Al", 0.2712, 0.8482, 0.7154], ["Ti", 0.1014, 0.9173, 0.7947], ["Al", 0.3259, 0.649, 0.7774], ["Ti", 0.8438, 0.9308, 0.7491], ["Ti", 0.9531, 0.0657, 0.8631], ["O", 0.1611, 0.8092, 0.6833], ["Ti", 0.8689, 0.6734, 0.5598], ["Ti", 0.7513, 0.1951, 0.773], ["Al", 0.9621, 0.8932, 0.927], ["Ti", 0.0895, 0.4854, 0.8531], ["O", 0.0342, 0.4921, 0.9126], ["O", 0.6771, 0.2568, 0.8985], ["O", 0.3915, 0.3809, 0.9849], ["Ti", 0.5946, 0.3768, 0.5704], ["Ti", 0.5812, 0.6242, 0.9264], ["Ti", 0.9596, 0.8986, 0.5269], ["Ti", 0.0978, 0.3963, 0.5631], ["Ti", 0.1616, 0.7936, 0.5515], ["Al", 0.9186, 0.4364, 0.9359], ["O", 0.3642, 0.9412, 0.7001], ["O", 0.1108, 0.4485, 0.6248], ["Ti", 0.7752, 0.0688, 0.6159], ["Al", 0.8182, 0.2409, 0.9235], ["Al", 0.4375, 0.838, 0.5393], ["O", 0.5519, 0.391, 0.8494], ["O", 0.8853, 0.5783, 0.6042], ["O", 0.4859, 0.3749, 0.6143], ["O", 0.1648, 0.6972, 0.6054], ["O", 0.3074, 0.836, 0.5633], ["O", 0.0143, 0.0365, 0.917], ["O", 0.8166, 0.9204, 0.9276], ["O", 0.972, 0.8943, 0.8678], ["O", 0.9351, 0.337, 0.6706], ["Al", 0.9218, 0.7059, 0.78], ["O", 0.3144, 0.0466, 0.6276], ["Ti", 0.3462, 0.6322, 0.9091], ["O", 0.7892, 0.6901, 0.668], ["Ti", 0.3206, 0.8353, 0.8503], ["Ti", 0.2124, 0.5635, 0.6224], ["O", 0.9607, 0.3422, 0.5789], ["Al", 0.6514, 0.1485, 0.5485], ["O", 0.613, 0.0121, 0.8996], ["O", 0.5127, 0.2068, 0.9517], ["Ti", 0.0022, 0.7489, 0.8598], ["O", 0.8764, 0.6856, 0.8388], ["Ti", 0.5906, 0.6505, 0.5456], ["Ti", 0.1633, 0.4297, 0.7716], ["O", 0.3823, 0.8823, 0.981], ["O", 0.3252, 0.7156, 0.7296], ["O", 0.9078, 0.8938, 0.4751], ["O", 0.1049, 0.2064, 0.6645], ["O", 0.0996, 0.1203, 0.4767], ["O", 0.6797, 0.0166, 0.5702], ["O", 0.9012, 0.2046, 0.8806], ["Ti", 0.5602, 0.2333, 0.6433], ["Al", 0.3547, 0.0676, 0.6783], ["Ti", 0.501, 0.2859, 0.8146], ["O", 0.5761, 0.8118, 0.5568], ["Ti", 0.1572, 0.2289, 0.7163], ["O", 0.177, 0.6003, 0.6803], ["Al", 0.0412, 0.4354, 0.6726], ["O", 0.2707, 0.5284, 0.7545], ["Ti", 0.7556, 0.5711, 0.6305], ["Al", 0.8673, 0.3266, 0.8473], ["O", 0.1831, 0.1897, 0.8916], ["Al", 0.0566, 0.6907, 0.69], ["Ti", 0.4944, 0.4819, 0.6534], ["O", 0.7619, 0.4213, 0.8287], ["O", 0.6849, 0.1416, 0.6482], ["O", 0.5666, 0.4444, 0.9305], ["O", 0.9565, 0.8942, 0.9823], ["O", 0.7672, 0.0553, 0.7594], ["O", 0.8084, 0.8085, 0.7828], ["O", 0.292, 0.709, 0.8229], ["Ti", 0.269, 0.2798, 0.863], ["O", 0.2492, 0.4965, 0.5714], ["O", 0.1109, 0.6374, 0.9812], ["Al", 0.4957, 0.4846, 0.7562], ["O", 0.5945, 0.568, 0.6342], ["O", 0.865, 0.5319, 0.9671], ["Al", 0.1412, 0.0978, 0.9298], ["O", 0.2899, 0.7743, 0.9049], ["O", 0.4841, 0.803, 0.8375], ["O", 0.9961, 0.7659, 0.5585], ["O", 0.6279, 0.1167, 0.4964], ["O", 0.7494, 0.1318, 0.9524], ["O", 0.8829, 0.2397, 0.801], ["O", 0.9191, 0.3008, 0.9583], ["O", 0.2041, 0.8968, 0.7598], ["Al", 0.7433, 0.9591, 0.8848], ["O", 0.9841, 0.9529, 0.7614], ["O", 0.2767, 0.1544, 0.7125], ["O", 0.4152, 0.8503, 0.4856], ["O", 0.4102, 0.9328, 0.8882], ["O", 0.1362, 0.272, 0.7777], ["O", 0.6675, 0.3012, 0.5293], ["O", 0.628, 0.6354, 0.9797], ["Al", 0.73, 0.5253, 0.7931], ["O", 0.3822, 0.2144, 0.8377], ["O", 0.958, 0.7193, 0.7286], ["O", 0.5654, 0.2148, 0.5851], ["O", 0.0081, 0.1682, 0.7307], ["O", 0.0609, 0.4914, 0.5269], ["O", 0.7566, 0.2797, 0.7292], ["O", 0.8346, 0.5877, 0.7637], ["O", 0.2137, 0.4098, 0.8348], ["O", 0.9854, 0.7765, 0.6491], ["O", 0.7286, 0.413, 0.5936], ["O", 0.4335, 0.6735, 0.544], ["O", 0.8166, 0.0326, 0.8493], ["O", 0.344, 0.352, 0.9018], ["Al", 0.7485, 0.7538, 0.8276], ["O", 0.0456, 0.0829, 0.8187], ["O", 0.6273, 0.6558, 0.493], ["O", 0.8232, 0.3855, 0.8994], ["O", 0.043, 0.7722, 0.8039], ["O", 0.3512, 0.5553, 0.6466], ["O", 0.9786, 0.0399, 0.5417], ["O", 0.641, 0.4705, 0.755], ["O", 0.6593, 0.6431, 0.8162], ["O", 0.9043, 0.0915, 0.6414], ["Ti", 0.8272, 0.3253, 0.5586], ["Al", 0.0939, 0.126, 0.5303], ["O", 0.7697, 0.4981, 0.6848], ["O", 0.6878, 0.5703, 0.8933], ["O", 0.5551, 0.4987, 0.5427], ["O", 0.1456, 0.9103, 0.5942], ["O", 0.2055, 0.9172, 0.8406], ["Al", 0.5179, 0.6629, 0.8302], ["O", 0.981, 0.5584, 0.687], ["O", 0.7823, 0.8941, 0.6164], ["Al", 0.0935, 0.622, 0.927], ["O", 0.223, 0.6834, 0.5127], ["Al", 0.0146, 0.1918, 0.7843], ["O", 0.4592, 0.5978, 0.7879], ["Al", 0.3121, 0.5861, 0.7011], ["Al", 0.6225, 0.1421, 0.9245], ["Ti", 0.3205, 0.5761, 0.531], ["O", 0.8588, 0.5959, 0.5166], ["Al", 0.6957, 0.3976, 0.7105], ["O", 0.1105, 0.8813, 0.5121], ["Al", 0.8561, 0.605, 0.7081], ["O", 0.2338, 0.5512, 0.9292], ["O", 0.8245, 0.906, 0.6973], ["Ti", 0.9616, 0.1961, 0.6753], ["O", 0.1074, 0.6381, 0.8692], ["O", 0.8603, 0.3448, 0.5023], ["Al", 0.3355, 0.8978, 0.9316], ["O", 0.5842, 0.3624, 0.6796], ["O", 0.5603, 0.7765, 0.9226], ["O", 0.2181, 0.0868, 0.5501], ["O", 0.7151, 0.6647, 0.5812], ["O", 0.138, 0.1425, 0.9811], ["O", 0.1311, 0.274, 0.5317]]}, "structure_after_r2scan": {"lattice_angstrom": [[12.219, 0.0, 0.0], [0.0, 12.219, 0.0], [0.0, 0.0, 32.798]], "sites_fractional": [["In", 0.0006, 0.0009, 0.4418], ["In", 0.2013, 0.2444, 0.4651], ["In", 0.9464, 0.469, 0.4763], ["In", 0.2729, 0.7649, 0.4574], ["In", 0.4801, 0.0046, 0.4801], ["In", 0.7238, 0.2358, 0.4665], ["In", 0.5109, 0.5119, 0.4654], ["In", 0.756, 0.7643, 0.4664], ["As", 0.1041, 0.3915, 0.4217], ["As", 0.3663, 0.1328, 0.428], ["As", 0.136, 0.8662, 0.4096], ["As", 0.3849, 0.6244, 0.4144], ["As", 0.6219, 0.3758, 0.4199], ["As", 0.858, 0.1353, 0.4141], ["As", 0.6171, 0.8879, 0.4245], ["As", 0.8712, 0.6212, 0.4223], ["In", 0.0003, 0.2544, 0.3726], ["In", 0.2601, 0.0089, 0.3724], ["In", 0.9935, 0.7396, 0.3719], ["In", 0.2483, 0.4992, 0.3736], ["In", 0.4937, 0.2466, 0.3749], ["In", 0.742, 0.994, 0.3727], ["In", 0.5093, 0.7588, 0.3734], ["In", 0.7505, 0.5018, 0.3728], ["As", 0.125, 0.125, 0.326], ["As", 0.375, 0.375, 0.326], ["As", 0.125, 0.625, 0.326], ["As", 0.375, 0.875, 0.326], ["As", 0.625, 0.125, 0.326], ["As", 0.875, 0.375, 0.326], ["As", 0.625, 0.625, 0.326], ["As", 0.875, 0.875, 0.326], ["In", 0.0, 0.0, 0.2794], ["In", 0.25, 0.25, 0.2794], ["In", 0.0, 0.5, 0.2794], ["In", 0.25, 0.75, 0.2794], ["In", 0.5, 0.0, 0.2794], ["In", 0.75, 0.25, 0.2794], ["In", 0.5, 0.5, 0.2794], ["In", 0.75, 0.75, 0.2794], ["As", 0.125, 0.375, 0.2328], ["As", 0.375, 0.125, 0.2328], ["As", 0.125, 0.875, 0.2328], ["As", 0.375, 0.625, 0.2328], ["As", 0.625, 0.375, 0.2328], ["As", 0.875, 0.125, 0.2328], ["As", 0.625, 0.875, 0.2328], ["As", 0.875, 0.625, 0.2328], ["In", 0.0, 0.25, 0.1863], ["In", 0.25, 0.0, 0.1863], ["In", 0.0, 0.75, 0.1863], ["In", 0.25, 0.5, 0.1863], ["In", 0.5, 0.25, 0.1863], ["In", 0.75, 0.0, 0.1863], ["In", 0.5, 0.75, 0.1863], ["In", 0.75, 0.5, 0.1863], ["As", 0.125, 0.125, 0.1397], ["As", 0.375, 0.375, 0.1397], ["As", 0.125, 0.625, 0.1397], ["As", 0.375, 0.875, 0.1397], ["As", 0.625, 0.125, 0.1397], ["As", 0.875, 0.375, 0.1397], ["As", 0.625, 0.625, 0.1397], ["As", 0.875, 0.875, 0.1397], ["In", 0.0029, 0.9964, 0.0934], ["In", 0.2451, 0.2545, 0.0928], ["In", 0.0033, 0.4961, 0.0929], ["In", 0.2587, 0.7425, 0.0943], ["In", 0.5118, 0.99, 0.0914], ["In", 0.7581, 0.2418, 0.0926], ["In", 0.5016, 0.4974, 0.0926], ["In", 0.7421, 0.7609, 0.0932], ["As", 0.1265, 0.3778, 0.0416], ["As", 0.3661, 0.1104, 0.051], ["As", 0.133, 0.8681, 0.0508], ["As", 0.377, 0.6209, 0.0452], ["As", 0.6361, 0.374, 0.0467], ["As", 0.8742, 0.108, 0.0446], ["As", 0.6377, 0.8795, 0.0363], ["As", 0.8728, 0.6313, 0.0541], ["In", 0.0122, 0.226, 0.0033], ["In", 0.244, 0.9926, 0.0017], ["In", 0.0069, 0.7388, 0.0075], ["In", 0.2419, 0.5169, 0.9941], ["In", 0.4881, 0.2479, 0.0154], ["In", 0.7989, 0.9717, 0.9846], ["In", 0.4958, 0.7494, 0.9965], ["In", 0.7418, 0.5279, 0.0051], ["O", 0.0616, 0.4988, 0.7914], ["O", 0.4195, 0.6157, 0.951], ["O", 0.9901, 0.3584, 0.8436], ["O", 0.7952, 0.804, 0.5323], ["Al", 0.6958, 0.858, 0.5676], ["O", 0.3545, 0.468, 0.491], ["O", 0.4587, 0.5837, 0.8732], ["O", 0.4646, 0.1328, 0.6656], ["O", 0.7862, 0.1671, 0.5692], ["O", 0.6158, 0.1884, 0.7972], ["O", 0.4368, 0.4994, 0.706], ["O", 0.2268, 0.9736, 0.9371], ["O", 0.43, 0.973, 0.5435], ["Al", 0.1079, 0.8027, 0.6298], ["O", 0.678, 0.8295, 0.8547], ["Ti", 0.2897, 0.9771, 0.5748], ["Ti", 0.6599, 0.4028, 0.8807], ["O", 0.1271, 0.3699, 0.7104], ["Al", 0.5383, 0.8573, 0.8765], ["Ti", 0.4473, 0.33, 0.9354], ["Al", 0.8411, 0.8007, 0.6531], ["O", 0.0062, 0.7342, 0.9164], ["O", 0.4373, 0.3389, 0.7707], ["Al", 0.2624, 0.8284, 0.7122], ["Ti", 0.0931, 0.8974, 0.7919], ["Al", 0.3172, 0.6292, 0.7743], ["Ti", 0.8347, 0.9114, 0.746], ["Ti", 0.9454, 0.0465, 0.8595], ["O", 0.1521, 0.7891, 0.6803], ["Ti", 0.8624, 0.6569, 0.5578], ["Ti", 0.7434, 0.1758, 0.7699], ["Al", 0.9558, 0.876, 0.9229], ["Ti", 0.0814, 0.4638, 0.8508], ["O", 0.0272, 0.4736, 0.9099], ["O", 0.6686, 0.2388, 0.8953], ["O", 0.3868, 0.3663, 0.9826], ["Ti", 0.5871, 0.361, 0.5675], ["Ti", 0.5745, 0.6093, 0.9239], ["Ti", 0.9544, 0.883, 0.5238], ["Ti", 0.094, 0.3799, 0.5612], ["Ti", 0.1541, 0.7769, 0.5486], ["Al", 0.9108, 0.4184, 0.9331], ["O", 0.3526, 0.9215, 0.6946], ["O", 0.1046, 0.4295, 0.6221], ["Ti", 0.7721, 0.0513, 0.6121], ["Al", 0.81, 0.2233, 0.9207], ["Al", 0.4319, 0.8213, 0.5361], ["O", 0.5456, 0.3756, 0.8451], ["O", 0.8771, 0.5597, 0.6014], ["O", 0.4767, 0.3568, 0.6107], ["O", 0.1588, 0.6802, 0.6022], ["O", 0.3014, 0.8196, 0.5596], ["O", 0.0102, 0.0175, 0.9129], ["O", 0.8113, 0.9057, 0.9225], ["O", 0.9653, 0.8754, 0.8634], ["O", 0.9275, 0.3155, 0.6668], ["Al", 0.9133, 0.6858, 0.7765], ["O", 0.3037, 0.0363, 0.6233], ["Ti", 0.3403, 0.6152, 0.9067], ["O", 0.7816, 0.6709, 0.6652], ["Ti", 0.3134, 0.817, 0.8465], ["Ti", 0.205, 0.5461, 0.62], ["O", 0.9552, 0.3277, 0.5754], ["Al", 0.6476, 0.1333, 0.5457], ["O", 0.6064, 0.995, 0.8954], ["O", 0.5062, 0.1903, 0.9495], ["Ti", 0.995, 0.7293, 0.8561], ["O", 0.8686, 0.6663, 0.8349], ["Ti", 0.5854, 0.6353, 0.5428], ["Ti", 0.1549, 0.4092, 0.7691], ["O", 0.3802, 0.8666, 0.9768], ["O", 0.318, 0.6962, 0.7263], ["O", 0.9023, 0.8822, 0.4722], ["O", 0.0993, 0.188, 0.6608], ["O", 0.0933, 0.1143, 0.4734], ["O", 0.6769, 0.0001, 0.5665], ["O", 0.8901, 0.184, 0.8772], ["Ti", 0.5558, 0.2134, 0.6403], ["Al", 0.3468, 0.0496, 0.6739], ["Ti", 0.4949, 0.2671, 0.8121], ["O", 0.5701, 0.7956, 0.5539], ["Ti", 0.1506, 0.2104, 0.7129], ["O", 0.1693, 0.5811, 0.6773], ["Al", 0.0331, 0.4147, 0.6696], ["O", 0.2602, 0.5098, 0.7513], ["Ti", 0.7474, 0.5526, 0.6277], ["Al", 0.859, 0.3062, 0.8441], ["O", 0.175, 0.173, 0.888], ["Al", 0.0479, 0.6704, 0.6863], ["Ti", 0.486, 0.4617, 0.6504], ["O", 0.7554, 0.4006, 0.8249], ["O", 0.6835, 0.1268, 0.6444], ["O", 0.5594, 0.4261, 0.9271], ["O", 0.9499, 0.8785, 0.9779], ["O", 0.759, 0.0375, 0.7544], ["O", 0.7989, 0.787, 0.7786], ["O", 0.2821, 0.6921, 0.8189], ["Ti", 0.2638, 0.2624, 0.8606], ["O", 0.2442, 0.4803, 0.5692], ["O", 0.1057, 0.6251, 0.9779], ["Al", 0.4869, 0.4634, 0.7537], ["O", 0.5855, 0.5481, 0.6306], ["O", 0.8573, 0.5166, 0.963], ["Al", 0.1352, 0.0811, 0.9265], ["O", 0.2837, 0.7574, 0.9015], ["O", 0.4761, 0.7818, 0.8331], ["O", 0.9895, 0.75, 0.5552], ["O", 0.6222, 0.1034, 0.4935], ["O", 0.7421, 0.1141, 0.9492], ["O", 0.8758, 0.2203, 0.7972], ["O", 0.9128, 0.2829, 0.9548], ["O", 0.1949, 0.8789, 0.7563], ["Al", 0.7359, 0.942, 0.88], ["O", 0.9743, 0.9327, 0.7587], ["O", 0.272, 0.139, 0.7079], ["O", 0.4107, 0.8385, 0.4824], ["O", 0.4037, 0.9148, 0.8834], ["O", 0.1274, 0.2517, 0.7737], ["O", 0.6613, 0.2863, 0.5267], ["O", 0.6234, 0.6254, 0.9767], ["Al", 0.7218, 0.5047, 0.7899], ["O", 0.3762, 0.196, 0.8354], ["O", 0.9502, 0.6978, 0.7251], ["O", 0.5606, 0.1989, 0.5821], ["O", 0.0016, 0.1472, 0.7268], ["O", 0.0608, 0.4733, 0.5239], ["O", 0.748, 0.261, 0.7262], ["O", 0.8268, 0.5662, 0.7603], ["O", 0.2059, 0.3898, 0.8314], ["O", 0.9776, 0.7563, 0.6451], ["O", 0.7209, 0.3964, 0.5907], ["O", 0.4278, 0.6574, 0.5388], ["O", 0.8108, 0.0118, 0.8435], ["O", 0.3375, 0.3371, 0.8988], ["Al", 0.7399, 0.7333, 0.8238], ["O", 0.0378, 0.0635, 0.8151], ["O", 0.6244, 0.644, 0.4908], ["O", 0.8158, 0.3676, 0.8961], ["O", 0.0348, 0.7518, 0.8], ["O", 0.3444, 0.5381, 0.6435], ["O", 0.9746, 0.0252, 0.5375], ["O", 0.632, 0.4515, 0.7516], ["O", 0.6508, 0.6225, 0.8125], ["O", 0.9032, 0.0723, 0.6356], ["Ti", 0.8217, 0.3109, 0.5557], ["Al", 0.0901, 0.1107, 0.5271], ["O", 0.7617, 0.478, 0.6815], ["O", 0.6791, 0.5523, 0.8897], ["O", 0.5497, 0.482, 0.5373], ["O", 0.1385, 0.8923, 0.5912], ["O", 0.1963, 0.8978, 0.8374], ["Al", 0.5094, 0.6412, 0.8272], ["O", 0.9723, 0.5382, 0.6826], ["O", 0.7767, 0.8752, 0.613], ["Al", 0.0862, 0.6046, 0.9241], ["O", 0.2152, 0.668, 0.5095], ["Al", 0.0065, 0.1712, 0.7805], ["O", 0.4493, 0.576, 0.7851], ["Al", 0.3043, 0.5665, 0.6982], ["Al", 0.6148, 0.124, 0.9217], ["Ti", 0.3116, 0.5603, 0.528], ["O", 0.8555, 0.5767, 0.5154], ["Al", 0.687, 0.3784, 0.7077], ["O", 0.1039, 0.8632, 0.5082], ["Al", 0.8489, 0.5843, 0.7051], ["O", 0.2268, 0.535, 0.9263], ["O", 0.8216, 0.8882, 0.6938], ["Ti", 0.9566, 0.1752, 0.6715], ["O", 0.0987, 0.6174, 0.8655], ["O", 0.8532, 0.3321, 0.4998], ["Al", 0.3313, 0.8813, 0.9278], ["O", 0.5768, 0.3425, 0.6761], ["O", 0.5543, 0.7571, 0.9161], ["O", 0.2155, 0.0623, 0.5424], ["O", 0.7085, 0.6484, 0.5788], ["O", 0.1323, 0.1282, 0.9773], ["O", 0.1307, 0.2569, 0.5309]]}, "definitions": "The barrier for holes is the channel's valence edge less the insulator's, and that for electrons is the insulator's conduction edge less the channel's. By our own rule, the glass's valence edge passes over one filled level for every 20 anions, which in oxides usually puts it 0.2 to 0.7 eV under the highest, and with nitrogen can put it further. Its conduction edge passes over up to as many empty levels that are spread over fewer than ten atoms.", "run_times": ["r²SCAN and HSE06 on the channel's crystal in our DFT code (8 atoms): 52 s on 16 vCPUs (AMD EPYC).", "melt, quench and vibrations of the glass with PET-MAD, 6 runs (110 atoms): 818 to 1,363 s each on 4 vCPUs (Intel Xeon).", "r²SCAN relaxation of the glass in our DFT code, 6 runs (110 atoms): 114 to 442 s each on 16 vCPUs (AMD EPYC, Intel Xeon).", "levels of the glass in our DFT code, once with HSE06 and twice with dielectric-dependent PBE0, 6 runs (110 atoms): 258 to 387 s each on 16 vCPUs (AMD EPYC, Intel Xeon).", "melt and quench of the insulator on the channel with PET-MAD, 10 runs (265 atoms): 647 to 1,801 s each on 16 vCPUs (AMD EPYC, Intel Xeon).", "r²SCAN relaxation of the stack in our DFT code, 10 runs (265 atoms): 311 to 1,133 s each on 16 vCPUs (AMD EPYC, Intel Xeon)."]}